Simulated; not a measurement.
{"formula": "MgIr3B4", "space_group": "Cmcm", "property": "optical response and colour of a metal", "method": {"name": "r²SCAN", "program": "dft", "known_error": "In our tests on 21 metals, its reflectance near 633 nm missed the measured one by 4 percentage points in the median, but by 19 to 28 in copper, TiN and AuAl₂, and in an earlier test by 38 in VN."}, "notes": ["The spectrum is that of independent particles, without local fields or spin–orbit coupling. The free electrons' damping isn't calculated, but taken as 0.1 eV. The transitions between bands are smeared by 0.1 eV, and their lifetimes, which would smooth peaks and dips, are left out.", "A reflectance is a flat surface's at normal incidence, and the colour is that of its mirror reflection in daylight. They and ε are means over polarisations. The film is free-standing and has that mean ε, and the sunlight is AM1.5G. The sphere is far smaller than the wavelength, and a value for a range is a mean over photon energy.", "The lowest plasmon is taken as the first energy at which ε₁ rises through zero with an ε₂ under 2, or under 5 if that zero is sharp."], "values": {"unscreened_plasma_energy_of_free_electrons_eV": 3.59, "least_unscreened_plasma_energy_over_polarisations_eV": 3.05, "polarisation_of_plasmon_and_onset": "along a", "lowest_plasmon_eV": null, "interband_onset_eV": null, "reflectance_percent": {"450 nm": 46, "550 nm": 44, "633 nm": 43, "650 nm": 43}, "permittivity_at_633_nm": {"ε1": 15, "ε2": 14}, "interband_ε2": {"0.5 eV": 25, "0.75 eV": 8.5, "1 eV": 8.7, "1.25 eV": 8.7, "1.5 eV": 9.9, "2 eV": 14, "3 eV": 15, "5 eV": 11}, "colour_CIELAB": {"L*": 73, "a*": -2, "b*": -2, "C*": 2}, "sunlight_absorbed_by_an_opaque_piece_percent": 55, "daylight_through_a_10_nm_film_percent": 26, "width_of_hyperbolic_range_eV": 0.04, "absorption_of_a_small_sphere_in_water_um2_per_um3": {"400 to 700 nm": 9.2, "700 to 1350 nm": 5.3}, "mean_interband_ε2_from_800_to_2500_nm": 10}, "structure": {"cell": {"a": 3.122, "b": 11.458, "c": 9.61}, "sites": [["Mg", "4a", 0, 0, 0], ["Ir", "4c", 0, 0.4837, 0.25], ["Ir", "8f", 0, 0.3005, 0.6099], ["B", "4c", 0, 0.1302, 0.25], ["B", "4c", 0, 0.8522, 0.25], ["B", "8f", 0, 0.3416, 0.1057]], "relaxed_in": "r²SCAN", "starting_structure": "a calculated one from the Open Quantum Materials Database"}, "ground_state": {"method": "r²SCAN", "program": "dft", "energy_above_hull_meV_per_atom": 42, "magnetic_order": "none"}, "notes_on_the_results": {"notes": ["The free electrons' plasma energy is 3.59 eV (4.4 along a, 3.0 along b and 3.1 along c). The plasmon is given for light polarised along a, where the crystal conducts best. That polarisation's ε₁ first rises through zero at 1.30 eV, but with an ε₂ of 8.7 that is too damped to count as a plasmon. That polarisation has no plasmon up to 24 eV.", "Up to 8 eV, the mean ε₂ of the transitions between bands has a local peak of 17 at 2.5 eV. For light polarised along a, the ε₂ of the transitions between bands is already over 1 at 0.3 eV, the lowest energy that is looked at, so no onset is given.", "At 633 nm, by axis, ε is 8.5 + 12i along a, 17 + 9.2i along b and 19 + 21i along c. Depending on the polarisation, it reflects 39% along a, 41% along b and 50% along c, a contrast of 11 points.", "Between 0.5 and 5 eV, a small sphere of it in water absorbs with its most prominent peak at 1.26 eV, where its cross-section for each volume is 6.6 μm² per μm³ and ε is −1.2 + 8.9i for the polarisation that absorbs most. By 5 eV that cross-section has risen further, to 37. The sphere's plasmon needs ε₁ near −3.5 and a small ε₂.", "From 5.28 eV to 6.25 eV, ε₁ is negative for one polarisation and positive for another, and that is the widest of several such stretches. But to count as hyperbolic it has to be larger in size than ε₂ in both, and no such range is 0.05 eV wide. Within that stretch it comes nearest at 5.60 eV, where ε is 2.9 + 10i along a, −1.8 + 10i along b and 2.5 + 9.6i along c."]}, "run_times": {"this_property": ["r²SCAN single point with independent-particle optics (16 atoms, 432 k-points, 216-point k-mesh for the optics, 163 bands, k·p interpolation between the k-points): 45 s on 16 vCPUs (AMD EPYC)."]}}